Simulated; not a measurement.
{"formula": "ScNiB2", "space_group": "Pnma", "property": "relaxed structure and formation energy", "method": {"name": "r²SCAN", "program": "dft", "known_error": "On alloys and other crystals with few anions or none in our tests, it missed measured formation enthalpies by 0.05 eV per atom and volumes by 1.5% on average. Its competing phases and elements may have used any of our builds. Put on one zero, their energies agreed within 0.13 meV per atom in nine of ten, but about one magnetic run in fifty ended in another state."}, "notes": ["A learned potential took the relaxation's first steps, and DFT finished it. No distortion of lower symmetry was looked for, except any that an order of spins or orbitals brings, so the crystal may be unstable against one.", "The hull is built from a list of measured and predicted phases of these elements, in the same method. Most of those were relaxed by a learned potential and then loosely by DFT, which in a few left the potential's cell as it was.", "In our tests the cohesive energies of 22 transition metals missed by 0.4 eV per atom on average, and a compound carries its elements' errors in proportion.", "The states at the Fermi level are averaged over about 0.1 eV.", "A label such as B1 counts that element's sites, in the structure's order.", "The formation energy is relative to hcp Sc (ferromagnetic in r²SCAN, unlike the real metal; the moments lower that metal by about 40 meV per Sc atom), ferromagnetic fcc Ni and α-rhombohedral B.", "Our list of phases has no other structure of this formula, so none was compared."], "values": {"formation_energy_eV_per_atom": -0.697, "energy_above_hull_meV_per_atom": 34, "cohesive_energy_eV_per_atom": 5.96, "band_gap_eV": 0.0, "states_at_fermi_level_per_eV_per_atom": 0.35, "unenhanced_sommerfeld_coefficient_mJ_per_K2_per_mol_of_atoms": 0.83, "density_g_per_cm3": 5.05, "volume_Å3_per_atom": 10.3, "magnetic_order": "none", "dimensions_of_bonding": 3, "is_polar": false, "nearest_neighbours_Å": {"B–B": 1.74, "Ni–B": 2.1, "Sc–B": 2.55}, "neighbours": {"Sc": "9 B at 2.55 to 2.68 Å, 5 Ni at 2.67 to 2.89 Å and 6 Sc (2 at 3.24, 2 at 3.36 and 2 at 3.46 Å)", "Ni": "5 B (2 at 2.10, 2 at 2.11 and 1 at 2.13 Å), 2 Ni at 2.44 Å and 5 Sc at 2.67 to 2.89 Å", "B1": "2 B at 1.74 and 1.77 Å (128° apart), 3 Ni (2 at 2.11 and 1 at 2.13 Å) and 4 Sc (2 at 2.55 and 2 at 2.56 Å)", "B2": "2 B at 1.74 and 1.77 Å (124° apart), 2 Ni at 2.10 Å and 5 Sc (4 at 2.58 and 1 at 2.68 Å)"}, "lowest_mixture_of_other_formulas": [{"formula": "ScB2", "space_group": "P6/mmm", "share_of_atoms": 0.637, "formation_energy_eV_per_atom": -0.903, "structure_is_from": "the Materials Project"}, {"formula": "Sc3Ni20B6", "space_group": "Fm-3m", "share_of_atoms": 0.362, "formation_energy_eV_per_atom": -0.429, "structure_is_from": "the Materials Project"}], "energy_above_that_mixture_meV_per_atom": 34}, "structure": {"cell": {"a": 5.564, "b": 3.362, "c": 8.807}, "sites": [["Sc", "4c", 0.1307, 0.25, 0.1336], ["Ni", "4c", 0.1226, 0.25, 0.4367], ["B", "4c", 0.0306, 0.25, 0.672], ["B", "4c", 0.2183, 0.25, 0.8346]], "relaxed_in": "r²SCAN", "before_relaxation": {"source": "a calculated one from the Alexandria database", "space_group": "Pnma", "cell": {"a": 5.571, "b": 3.377, "c": 8.875}, "sites": [["Sc", "4c", 0.1311, 0.25, 0.1336], ["Ni", "4c", 0.124, 0.25, 0.4362], ["B", "4c", 0.0301, 0.25, 0.6725], ["B", "4c", 0.2171, 0.25, 0.8334]]}}, "notes_on_the_results": {"notes": ["The relaxed crystal is itself among the listed phases, one from Alexandria.", "No lower state came from starting with parallel or opposed spins."]}, "run_times": {"relaxation_and_ground_state": ["The learned potential PET-OMat, first guess at the structure, which DFT may not use (16 atoms): 7 s on 4 vCPUs (AMD EPYC).", "r²SCAN single point, 8 runs: from 7 s (16 atoms, 192 k-points, light settings) to 92 s (16 atoms, 192 k-points, spin-polarised, light settings) on 4 vCPUs, summing to 3.6 min.", "r²SCAN single point, 4 runs (spin-polarised, light settings): from 6 s (16 atoms, 192 k-points) to 18 s (32 atoms, 96 k-points) on 16 vCPUs (AMD EPYC), summing to 42 s.", "r²SCAN relaxation (16 atoms, 240 k-points, 6 steps): 20 s on 4 vCPUs (AMD EPYC 9R45).", "r²SCAN single point with band energies (16 atoms, 270 k-points, bands at 255 k-points): 36 s on 4 vCPUs (Intel Xeon Platinum 8488C).", "Together these used 30 vCPU-minutes."]}}